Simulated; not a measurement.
{"formula": "La2HfO5", "space_group": "Pnma", "property": "Seebeck coefficient against doping and temperature", "of": {"carriers": "electrons"}, "method": {"name": "Boltzmann equation at a constant relaxation time, on r²SCAN's bands with spin–orbit coupling", "program": "The DFT code and BoltzTraP2 26.3.1", "known_error": "In our only tests with gaps over 1 eV in r²SCAN, on three oxides and TiCoSb, whose gaps reach 2.2 eV, it fell short of all 14 measured coefficients, typically by a third. Our checks add no k-points between the lines that a note describes, so a value can occasionally be off by several times what they show, above all where many bands cross near an edge, as in a supercell."}, "notes": ["Each mass is that of one parabolic band with as many electrons and the same conductivity or Seebeck coefficient.", "The values without an axis are for grains of all orientations side by side.", "While one sign of carrier conducts, the coefficient depends on how the relaxation time changes with energy, and not on its length. The second set of values has scattering in proportion to the density of states, which in doped crystals missed measurements by more, nearly always falling short, and sometimes had the wrong sign.", "Doping only moves the Fermi level in the static crystal's bands, which is crude at 10²¹ per cm³. Phonon drag and polarons are left out, and whether the crystal can be so doped or so heated isn't calculated.", "The remaining notes are on the crystal's structure and ground state.", "The gap in r²SCAN is typically 20 to 30% too narrow, by our tests."], "caution": "Some of these results are doubtful; see the notes after them.", "structure": {"cell": {"a": 11.179, "b": 3.945, "c": 11.897}, "sites": [["La", "4c", 0.1101, 0.25, 0.2212], ["La", "4c", 0.1324, 0.25, 0.5629], ["Hf", "4c", 0.179, 0.25, 0.8821], ["O", "4c", 0.0118, 0.25, 0.8403], ["O", "4c", 0.2304, 0.25, 0.046], ["O", "4c", 0.2642, 0.25, 0.3857], ["O", "4c", 0.2632, 0.25, 0.7327], ["O", "4c", 0.4966, 0.25, 0.1023]], "relaxed_in": "r²SCAN", "starting_structure": "a calculated one from the Materials Project"}, "values": {"net_doping_per_cm3": [1e+18, 1e+19, 1e+20, 1e+21], "seebeck_coefficient_microvolt_per_K": {"300 K": [-426, -234, -90, -73], "600 K": [-568, -373, -204, -108], "900 K": [-675, -478, -289, -138]}, "seebeck_coefficient_with_scattering_by_density_of_states_microvolt_per_K": {"300 K": [-376, -186, -42, 86], "600 K": [-488, -292, -115, 28], "900 K": [-578, -380, -188, -18]}, "seebeck_coefficient_by_axis_microvolt_per_K": {"a": {"300 K": [-424, -231, -81, -40], "600 K": [-548, -353, -179, -70], "900 K": [-644, -447, -258, -103]}, "b": {"300 K": [-428, -236, -100, -106], "600 K": [-593, -399, -235, -136], "900 K": [-705, -508, -319, -160]}, "c": {"300 K": [-427, -236, -87, null], "600 K": [-559, -364, -191, -90], "900 K": [-662, -464, -276, -126]}}, "conductivity_over_relaxation_time_1e18_per_ohm_m_s": {"300 K": [0.045, 0.45, 3.8, 14], "600 K": [0.028, 0.27, 2.3, 11], "900 K": [0.014, 0.14, 1.3, 8.4]}, "conductivity_over_relaxation_time_by_axis_1e18_per_ohm_m_s": {"a": {"300 K": [0.042, 0.42, 3.4, 9.5], "600 K": [0.024, 0.24, 1.9, 7.2], "900 K": [0.011, 0.11, 0.99, 5.3]}, "b": {"300 K": [0.044, 0.43, 3.8, 20], "600 K": [0.03, 0.29, 2.5, 16], "900 K": [0.018, 0.18, 1.7, 12]}, "c": {"300 K": [0.049, 0.49, 4.3, 13], "600 K": [0.03, 0.29, 2.4, 10], "900 K": [0.015, 0.14, 1.3, 7.8]}}, "fermi_level_above_the_conduction_band_bottom_eV": {"300 K": [-0.06, 0.0, 0.11, 0.24], "600 K": [-0.21, -0.08, 0.05, 0.2], "900 K": [-0.41, -0.23, -0.05, 0.15]}, "conductivity_mass_in_electron_masses": {"300 K": [0.62, 0.63, 0.74, 2.0], "600 K": [1.0, 1.0, 1.2, 2.6], "900 K": [1.9, 2.0, 2.1, 3.3]}, "seebeck_mass_in_electron_masses": {"300 K": [0.59, 0.6, 0.68, 2.5], "600 K": [0.89, 0.91, 1.1, 2.0], "900 K": [1.4, 1.4, 1.4, 1.8]}, "highest_power_factor_over_relaxation_time_1e10_W_per_m_K2_s": {"300 K": 7.5, "600 K": 13, "900 K": 17}, "doping_at_that_power_factor_per_cm3": {"300 K": 1e+21, "600 K": 7e+20, "900 K": 7e+20}, "seebeck_coefficient_at_that_power_factor_microvolt_per_K": {"300 K": -73, "600 K": -119, "900 K": -163}, "with_a_coefficient_of_at_least_100_microvolt_per_K": {"highest_power_factor_over_relaxation_time_1e10_W_per_m_K2_s": {"300 K": 3.1}, "doping_at_that_power_factor_per_cm3": {"300 K": 4e+19}, "seebeck_coefficient_at_that_power_factor_microvolt_per_K": {"300 K": -130}}, "gap_of_these_bands_eV": 4.58}, "ground_state": {"method": "r²SCAN", "program": "dft", "energy_above_hull_meV_per_atom": 30, "magnetic_order": "none"}, "notes_on_the_results": {"notes": ["The bands have a gap of 4.58 eV, against a gap of 4.59 eV without spin–orbit coupling. r²SCAN puts empty f bands too low and filled ones too high, so these results would be unreliable if the narrow f bands of La lay near a band edge, which this calculation doesn't tell.", "Within 0.3 eV of their bottom, the conduction bands have minima at Γ (one valley), at a point near k = (0.5, 0.36, 0) (2 valleys, 0.24 eV higher) and at a point near k = (0.36, 0.37, 0) (2 valleys, 0.24 eV higher). Here k is in the reciprocal axes of the conventional cell. Valleys with a barrier of under 15 meV between them count as one. Where two bands cross, the interpolation can make the crossing look like a valley.", "The sums count the calculated bands' states within 1.2 eV of the band edges, with BoltzTraP2's limit on the Fermi function's argument (fd._FD_XMAX) set to 60. For the second set, our script finds the mean squared velocity at each energy in bins of 0.005 meV, on up to eight randomly shifted k-meshes.", "BoltzTraP2 interpolated the bands from 261 k-points that symmetry leaves distinct, and misses further points near the edges by about 2 meV. The crystal's lattice planes lie up to 11.9 Å apart, so each k-point near a band edge was put on a line of 16 across the zone, at right angles to those planes. As a check, the sums were repeated with lines of half as many, and with a Fourier series that is smoother from one line to the next, each time with other random shifts. That changes the given tables of Seebeck coefficients and conductivities by 4% or less, with a coefficient's size taken as at least 86 μV/K and at most 500. Any that it changes by over 5%, or doesn't give, is null, as is an axis's coefficient wherever its conductivity is. So is any mass or power factor that rests on one, or itself changes by over 10%, or whose best doping isn't settled.", "The highest power factor is sought among the dopings of 10¹⁷ to 10²¹ per cm³ that give the coefficient the carriers' own sign, and leave the Fermi level within 0.5 eV of the gap. At 300 K it is still rising at one of those limits. At 300 K its coefficient is under 100 μV/K in size, so the carriers' own conduction of heat would leave a poor thermoelectric."]}, "run_times": {"this_property": ["r²SCAN+SOC single point with band energies, 3 runs (32 atoms, 20 k-points): from 30 s (bands at 4 k-points) to 1.8 min (bands at 53 k-points) on 16 vCPUs (AMD EPYC), summing to 3.3 min.", "r²SCAN+SOC single point with band energies, 2 runs (32 atoms, 20 k-points, bands at 109 k-points): 4.2 to 5.0 min each on 16 vCPUs (Intel Xeon).", "BoltzTraP2, band interpolation and Boltzmann transport, 3 runs (32 atoms, 40 bands): from 37 s (144 irreducible k-points) to 44 s (261 irreducible k-points) on 4 vCPUs (AMD EPYC), summing to 2.0 min.", "BoltzTraP2, band interpolation and search for valleys (32 atoms, 40 bands, 49 irreducible k-points): 2 s on 4 vCPUs (Intel Xeon).", "Together these used 3.5 vCPU-hours."]}}